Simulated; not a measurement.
{"formula": "HfGeO4", "space_group": "I4_1/a", "property": "effective masses", "method": {"name": "r²SCAN without spin–orbit coupling or phonons, as the bare bands' conductivity masses, averaged over each edge's carriers at 300 K", "program": "Our DFT code and BoltzTraP2 26.3.1"}, "notes": ["A carrier's mass is the harmonic mean over directions.", "The distance to the next band is the least at one k-point, among the states within 0.1 eV of the edge.", "Coordinates of k are in the reciprocal axes of the conventional cell.", "The remaining notes are on the crystal's structure and ground state.", "The gap in r²SCAN is typically 20 to 30% too narrow, by our tests."], "caution": "Some of these results are doubtful; see the notes after them.", "structure": {"origin_choice": 2, "cell": {"a": 4.854, "c": 10.52}, "sites": [["Hf", "4a", 0, 0.25, 0.125], ["Ge", "4b", 0, 0.25, 0.625], ["O", "16f", 0.1725, 0.0182, 0.2933]], "relaxed_in": "r²SCAN", "starting_structure": "a measured one from the Crystallography Open Database"}, "values": {"electron_mass_mₑ": 0.89, "electron_masses_by_direction_mₑ": {"in the ab plane": 0.68, "along c": 2.2}, "electron_density_of_states_mass_mₑ": 2.5, "effective_density_of_conduction_states_at_300_K_per_cm3": 1e+20, "conduction_bottom_at": "near k = (0.58, 0.15, 0.01)", "distance_to_the_next_conduction_band_eV": 0.63, "hole_mass_mₑ": 3.3, "hole_masses_by_direction_mₑ": {"in the ab plane": 2.3, "along c": 29}, "hole_density_of_states_mass_mₑ": 9.8, "effective_density_of_valence_states_at_300_K_per_cm3": 7.7e+20, "valence_top_at": "Γ", "distance_to_the_next_valence_band_eV": 0.0}, "ground_state": {"method": "r²SCAN", "program": "our DFT code", "energy_above_hull_meV_per_atom": 0, "magnetic_order": "none"}, "notes_on_the_results": {"notes": ["Two bands meet at the valence top.", "The remaining notes are on the crystal's structure and ground state.", "An estimate puts this formula's other structure higher. It rests on a stored DFT result in VASP's r²SCAN+D4, shifted by a fit to the scale of our DFT code's r²SCAN. Only the shift depends on a structure that a learned potential relaxed."], "on_the_method": {"known_error": "We have no test on bands as narrow as its holes', whose masses depend strongly on the functional, and whose real carriers often hop as small polarons, while in our tests the electrons' masses of 12 semiconductors were 8% off HSE06's."}}, "run_times": {"this_property": ["Our DFT code, r²SCAN single point with band energies, 3 runs (12 atoms, 75 k-points): from 11 s (bands at 47 k-points) to 13 s (bands at 67 k-points) on 4 vCPUs (Intel Xeon), summing to 35 s.", "Our DFT code, r²SCAN single point with band energies, 4 runs (12 atoms, 75 k-points): from 11 s to 14 s (both of those: bands at 320 k-points) on 16 vCPUs, summing to 51 s.", "BoltzTraP2, band interpolation and Boltzmann transport (12 atoms, 4 bands, 621 irreducible k-points): 41 s on 4 vCPUs (AMD EPYC).", "Together these used 19 vCPU-minutes."]}}